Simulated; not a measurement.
{"material": "YGe3", "space_group": "Cmcm (63)", "method": "Plane-wave PAW DFT in our DFT code, on a perfect, fully ordered crystal, which may really be disordered, or stable only at another pressure or temperature. The main method, r²SCAN, relaxed it at 0 K within its space group, and searched its primitive cell for a lower electronic or magnetic state. Its Fermi surface is in r²SCAN, PBEsol, LAK (the meta-GGA of Lebeda, Aschebrock and Kümmel), HSE06 and r²SCAN with spin–orbit coupling, all from that structure and any moments, with no further search. Spin–orbit coupling is left out unless it's named. The interpolated bands were cut into sheets at a row of energies, for a thermal mean at 295 K, and Chambers's formula was summed over the electrons' semiclassical orbits on them, without magnetic breakdown. Except in any section on phonons, the scattering isn't calculated. Every state is assumed to have either the same mean free path λ or the same relaxation time, whose size then cancels from the weak-field Hall coefficient. In r²SCAN, PBEsol, LAK, HSE06 and r²SCAN with spin–orbit coupling the sheets are the program's coarser ones, since the run with the usual ones failed. The Hall tensors for assumed scattering in r²SCAN, PBEsol, LAK, HSE06 and r²SCAN with spin–orbit coupling, at 295 K, and any bands' parts of them, come instead from further runs, in which our own code summed the weak-field limit of Chambers's formula over the sheets' triangles, with no orbits. Those sheets were cut at the usual accuracy, though in r²SCAN, PBEsol, LAK, HSE06 and r²SCAN with spin–orbit coupling without the program's optional refinement.", "definitions": "The Hall tensor R is that of E = (R B) × J, and is negative for electrons. Its mean is a third of its trace. The Hall density is 1/|eR|, from that mean, and counts the carriers only for a single round pocket. ρλ is the resistivity times an equal path, and its mean is that of the mean conductivity. The Hall mobility is the size of the mean R over the mean resistivity, so in an anisotropic metal it mixes directions. It's left out where the anisotropy is extreme, or puts it above the mobility for every choice of axes. The ballistic conductance is per area of the named plane. x lies along a, y in the plane of a and b, and z at right angles to both.", "tests": "Our tests, as shares of a Hall tensor's largest component (or of 0.5e-10 m³/C, if that is more), for assumed scattering: in the main method, finer meshes and sheets moved about 4,000 metals' tensors at 0 K by a median 0.3%, about one in 100 by over 10%, and the worst by 56%. Our own sum over the triangles stands in for the orbits where the usual sheets failed, where ρλ differs over tenfold between directions, or where the tensors at 0 and 295 K lie very far apart. In PBEsol, VASP with BoltzTraP2 repeated 131 cells of up to 8 atoms within a median 2.5% for equal paths and 5% for equal times, though a tenth were over about 20% off, and the worst 73%. The finer settings moved the mean transverse magnetoresistance at 100 T nm by a median 0.3% of itself and up to 20%, where it's over 0.001%. HSE06's k-mesh is twice as coarse as the others', and neither it nor the phonons' meshes were tested.", "lab_check": "Our Hall coefficients missed their lab check, which was fixed beforehand for equal paths. In 15 nonmagnetic compounds at room temperature, two of them silicides and none an aluminide, the main method's differed from the measured ones by a median 59%, with one sign wrong, and 5 of 14 elements' signs were wrong too. For equal times the compounds' differed by 57%, with no sign wrong. With the phonons' own scattering they differed by 39%, with no sign wrong, in the 14 that gave a value. Most of the measurements are of films or were read off figures, and three doubtful ones were left out. Other studies of three of our worst misses, which we looked for only afterwards, differ from those used by up to tenfold and lie nearer to ours, so these figures may overstate our errors up to twofold.", "series": ["The Ge–Y system: Hall coefficients"], "doubts": ["Some of these results are doubtful; see the notes after them."], "with_the_phonons'_scattering": "Its phonons weren't calculated, so its stability is unchecked too.", "Hall_coefficient_at_295_K_for_assumed_scattering_1e-10_m3_C": {"r²SCAN": {"equal_mean_free_paths": {"field along a": -2.63, "field along b": 3.17, "field along c": 0.518, "mean": 0.351}, "equal_relaxation_times": {"field along a": -1.85, "field along b": 0.332, "field along c": 1.83, "mean": 0.104}}, "PBEsol": {"equal_mean_free_paths": {"field along a": -1.7, "field along b": 3.13, "field along c": 1.75, "mean": 1.06}, "equal_relaxation_times": {"field along a": -1.51, "field along b": 0.234, "field along c": 2.32, "mean": 0.345}}, "LAK": {"equal_mean_free_paths": {"field along a": -2.46, "field along b": 3.44, "field along c": 0.317, "mean": 0.433}, "equal_relaxation_times": {"field along a": -1.78, "field along b": 0.636, "field along c": 1.47, "mean": 0.109}}, "HSE06": {"equal_mean_free_paths": {"field along a": -2.72, "field along b": 3.02, "field along c": 0.704, "mean": 0.336}, "equal_relaxation_times": {"field along a": -1.9, "field along b": 0.294, "field along c": 1.96, "mean": 0.118}}, "r²SCAN with spin–orbit coupling": {"equal_mean_free_paths": {"field along a": -2.62, "field along b": 3.17, "field along c": 0.469, "mean": 0.34}, "equal_relaxation_times": {"field along a": -1.8, "field along b": 0.295, "field along c": 1.75, "mean": 0.084}}}, "its_mean_for_equal_paths": {"sign": "All 5 methods with a value have it positive, though they share that assumption.", "range_across_methods_1e-10_m3_C": 0.724, "as_percent_of_their_mean_size": 140.0}, "from_that_mean": {"r²SCAN": {"sign": "as of holes", "Hall_density_1e22_per_cm3": 17.8, "Hall_density_per_atom": 3.68, "Hall_mobility_for_each_nm_of_path_cm2_V_s": 0.216}, "PBEsol": {"sign": "as of holes", "Hall_density_1e22_per_cm3": 5.89, "Hall_density_per_atom": 1.22, "Hall_mobility_for_each_nm_of_path_cm2_V_s": 0.667}, "LAK": {"sign": "as of holes", "Hall_density_1e22_per_cm3": 14.4, "Hall_density_per_atom": 2.98, "Hall_mobility_for_each_nm_of_path_cm2_V_s": 0.265}, "HSE06": {"sign": "as of holes", "Hall_density_1e22_per_cm3": 18.6, "Hall_density_per_atom": 3.84, "Hall_mobility_for_each_nm_of_path_cm2_V_s": 0.206}, "r²SCAN with spin–orbit coupling": {"sign": "as of holes", "Hall_density_1e22_per_cm3": 18.3, "Hall_density_per_atom": 3.79, "Hall_mobility_for_each_nm_of_path_cm2_V_s": 0.209}}, "by_band_in_r²SCAN_for_equal_paths": {"about": "The bands near the Fermi level, upwards in energy, but for those with next to no part. Two that a screw axis sticks together on a face of the zone count as one.", "bands": [{"percent_of_the_conductivity": 0.0, "part_of_the_mean_Hall_coefficient_1e-10_m3_C": 0.005}, {"percent_of_the_conductivity": 17.0, "part_of_the_mean_Hall_coefficient_1e-10_m3_C": 2.35}, {"percent_of_the_conductivity": 83.0, "part_of_the_mean_Hall_coefficient_1e-10_m3_C": -2.0}]}, "magnetoresistance": {"about": "The rise of the resistivity in a field, in % and to no finer than 0.001, for equal paths. It depends only on the field times the path. A mean is over fields and currents along x, y and z. These values have no lab check.", "transverse_mean": {"r²SCAN": {"100 T nm": 3.2, "1000 T nm": 63.0}, "PBEsol": {"100 T nm": 3.3, "1000 T nm": 64.0}, "LAK": {"100 T nm": 3.0, "1000 T nm": 62.0}, "HSE06": {"100 T nm": 3.2, "1000 T nm": 62.0}, "r²SCAN with spin–orbit coupling": {"100 T nm": 3.1, "1000 T nm": 62.0}}, "longitudinal_mean": {"r²SCAN": {"100 T nm": 1.7, "1000 T nm": 29.0}, "PBEsol": {"100 T nm": 1.7, "1000 T nm": 29.0}, "LAK": {"100 T nm": 1.6, "1000 T nm": 28.0}, "HSE06": {"100 T nm": 1.7, "1000 T nm": 30.0}, "r²SCAN with spin–orbit coupling": {"100 T nm": 1.6, "1000 T nm": 29.0}}, "in_r²SCAN_at_100_T_nm": {"field along x": {"current along x": 1.4, "current along y": 2.9, "current along z": 1.2}, "field along y": {"current along x": 4.6, "current along y": 2.5, "current along z": 3.2}, "field along z": {"current along x": 2.7, "current along y": 4.4, "current along z": 1.2}}}, "Fermi_surface": {"r²SCAN": {"rho_lambda_1e-16_ohm_m2": {"along a": 12.7, "along b": 41.7, "along c": 12.1, "mean": 16.2}, "mean_speed_1e5_m_s": 9.13, "ballistic_conductance_1e15_S_m2": {"(001)": 0.565, "(100)": 0.546, "(010)": 0.226, "(110)": 0.54, "(101)": 0.525, "(011)": 0.558, "(111)": 0.522}}, "PBEsol": {"rho_lambda_1e-16_ohm_m2": {"along a": 12.9, "along b": 37.5, "along c": 11.8, "mean": 15.9}, "mean_speed_1e5_m_s": 8.52, "ballistic_conductance_1e15_S_m2": {"(001)": 0.578, "(100)": 0.545, "(010)": 0.246, "(110)": 0.54, "(101)": 0.534, "(011)": 0.571, "(111)": 0.531}}, "LAK": {"rho_lambda_1e-16_ohm_m2": {"along a": 12.7, "along b": 41.5, "along c": 12.3, "mean": 16.3}, "mean_speed_1e5_m_s": 9.16, "ballistic_conductance_1e15_S_m2": {"(001)": 0.557, "(100)": 0.544, "(010)": 0.226, "(110)": 0.538, "(101)": 0.521, "(011)": 0.55, "(111)": 0.518}}, "HSE06": {"rho_lambda_1e-16_ohm_m2": {"along a": 12.8, "along b": 41.4, "along c": 12.2, "mean": 16.3}, "mean_speed_1e5_m_s": 10.0, "ballistic_conductance_1e15_S_m2": {"(001)": 0.563, "(100)": 0.544, "(010)": 0.227, "(110)": 0.538, "(101)": 0.524, "(011)": 0.556, "(111)": 0.521}}, "r²SCAN with spin–orbit coupling": {"rho_lambda_1e-16_ohm_m2": {"along a": 12.8, "along b": 41.8, "along c": 12.2, "mean": 16.3}, "mean_speed_1e5_m_s": 9.07, "ballistic_conductance_1e15_S_m2": {"(001)": 0.561, "(100)": 0.543, "(010)": 0.225, "(110)": 0.537, "(101)": 0.522, "(011)": 0.554, "(111)": 0.519}}}, "at_0_K": {"Hall_coefficient_1e-10_m3_C": {"r²SCAN": {"equal_mean_free_paths": {"field along a": -2.51, "field along b": 3.12, "field along c": 0.601, "mean": 0.404}, "equal_relaxation_times": {"field along a": -1.9, "field along b": 0.309, "field along c": 1.75, "mean": 0.055}}}, "largest_change_of_a_component_with_finer_meshes_and_sheets_in_r²SCAN": {"equal_mean_free_paths": {"1e-10_m3_C": 0.013, "percent_of_the_largest_component": 0.4}, "equal_relaxation_times": {"1e-10_m3_C": 0.008, "percent_of_the_largest_component": 0.4}}}, "copper_calculated_likewise": {"Hall_coefficient_at_295_K_1e-10_m3_C": {"with_the_phonons'_scattering": {"r²SCAN": -0.399, "PBEsol": -0.389, "RPBE": -0.477}, "equal_mean_free_paths": {"r²SCAN": -0.357, "PBEsol": -0.358, "LAK": -0.35, "HSE06": -0.375}, "equal_relaxation_times": {"r²SCAN": -0.452, "PBEsol": -0.453, "LAK": -0.444, "HSE06": -0.472}}, "transverse_magnetoresistance_at_100_T_nm_percent": {"r²SCAN": 0.027, "PBEsol": 0.027, "LAK": 0.027, "HSE06": 0.028}}, "structure_in_r²SCAN": {"conventional_cell": {"lengths_A": [4.0164, 21.1078, 3.9005], "angles_deg": [90.0, 90.0, 90.0]}, "primitive_vectors_A": [[2.0082, -10.5539, 0.0], [2.0082, 10.5539, 0.0], [0.0, 0.0, 3.9005]], "fractional_sites": [["Y", 0.916, 0.084, 0.25], ["Y", 0.084, 0.916, 0.75], ["Ge", 0.5377, 0.4623, 0.25], ["Ge", 0.4623, 0.5377, 0.75], ["Ge", 0.3095, 0.6905, 0.25], ["Ge", 0.6905, 0.3095, 0.75], ["Ge", 0.1924, 0.8076, 0.25], ["Ge", 0.8076, 0.1924, 0.75]]}, "notes_on_the_results": {"doubts": ["In HSE06 the program warned of a possible lower state, with a gap or unpaired spins, though true metals can get that warning too. None was searched for.", "In r²SCAN its bands' parts of the mean Hall coefficient for equal paths nearly cancel, so unequal scattering could change even its sign.", "In r²SCAN its ρλ differs 3.4-fold between directions, so a polycrystal's Hall coefficient can lie far from this mean."]}, "run_times": ["r²SCAN relaxation of the crystal, with a search for lower electronic states, in our DFT code (8 atoms): 382 s on 32 vCPUs (Intel Xeon).", "r²SCAN Fermi sheets at 295 K, with their orbits in a magnetic field, in our DFT code, in which at least one calculation stopped for want of memory: 155 s on 16 vCPUs (Intel Xeon).", "r²SCAN Fermi sheets at 295 K, with their orbits in a magnetic field, in our DFT code (8 atoms): 105 s on 16 vCPUs (Intel Xeon).", "r²SCAN Fermi sheets at 0 K, with their orbits in a magnetic field, in our DFT code, 2 runs (8 atoms): 129 to 330 s each on 16 vCPUs (Intel Xeon).", "PBEsol Fermi sheets at 295 K, with their orbits in a magnetic field, in our DFT code, in which at least one calculation stopped for want of memory: 173 s on 16 vCPUs (Intel Xeon).", "PBEsol Fermi sheets at 295 K, with their orbits in a magnetic field, in our DFT code (8 atoms): 155 s on 16 vCPUs (Intel Xeon).", "LAK Fermi sheets at 295 K, with their orbits in a magnetic field, in our DFT code, in which at least one calculation stopped for want of memory: 61 s on 16 vCPUs (AMD EPYC).", "LAK Fermi sheets at 295 K, with their orbits in a magnetic field, in our DFT code (8 atoms): 59 s on 16 vCPUs (AMD EPYC).", "HSE06 Fermi sheets at 295 K, with their orbits in a magnetic field, in our DFT code, in which at least one calculation stopped for want of memory: 124 s on 16 vCPUs (AMD EPYC).", "HSE06 Fermi sheets at 295 K, with their orbits in a magnetic field, in our DFT code (8 atoms): 65 s on 16 vCPUs (AMD EPYC).", "r²SCAN with spin–orbit coupling Fermi sheets at 295 K, with their orbits in a magnetic field, in our DFT code, in which at least one calculation stopped for want of memory: 799 s on 16 vCPUs (Intel Xeon).", "r²SCAN with spin–orbit coupling Fermi sheets at 295 K, with their orbits in a magnetic field, in our DFT code (8 atoms): 172 s on 16 vCPUs (Intel Xeon).", "r²SCAN Fermi sheets at 295 K, for the sum over their triangles, in our DFT code (8 atoms): 37 s on 16 vCPUs (AMD EPYC).", "PBEsol Fermi sheets at 295 K, for the sum over their triangles, in our DFT code (8 atoms): 115 s on 16 vCPUs (Intel Xeon).", "LAK Fermi sheets at 295 K, for the sum over their triangles, in our DFT code (8 atoms): 112 s on 16 vCPUs (AMD EPYC).", "HSE06 Fermi sheets at 295 K, for the sum over their triangles, in our DFT code (8 atoms): 289 s on 16 vCPUs (Intel Xeon).", "r²SCAN with spin–orbit coupling Fermi sheets at 295 K, for the sum over their triangles, in our DFT code (8 atoms): 283 s on 16 vCPUs (Intel Xeon)."]}